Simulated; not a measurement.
{"formula": "Mg2Al4Si5O18", "space_group": "Cccm", "property": "vacancy", "of": {"defect": "Mg vacancy", "charge": 0}, "method": {"name": "r²SCAN supercell, relaxed in a fixed cell", "program": "dft", "known_error": "In 25 pure metals the vacancy's energy was 0.3 eV from the measured one on average and up to 1.1 eV off, and five vacancies other than O's in compounds with a gap were 0.2 to 1.1 eV too low; no alloy or metallic compound was checked, and of magnetic compounds only two oxides, whose O vacancies were 0.3 and 0.9 eV too high."}, "notes": ["It is in a supercell of 116 atoms that repeats every 9.8 Å.", "In the compound the chemical potential of Mg is at most its element's, and wherever it is lower, the vacancy costs less by as much.", "Only the neutral defect was calculated, though in a crystal with a gap a charged one may cost less.", "The remaining notes are on the crystal's structure and ground state.", "The gap in r²SCAN is typically 20 to 30% too narrow, by our tests."], "caution": "Some of these results are doubtful; see the notes after them.", "structure": {"cell": {"a": 9.721, "b": 17.09, "c": 9.37}, "sites": [["Mg", "8h", 0, 0.1624, 0.25], ["Al", "8k", 0.25, 0.25, 0.25], ["Al", "8l", 0.1916, 0.0508, 0], ["Si", "4a", 0, 0, 0.25], ["Si", "8l", 0.0781, 0.3071, 0], ["Si", "8l", 0.2381, 0.6355, 0], ["O", "8l", 0.0797, 0.6648, 0], ["O", "8l", 0.1851, 0.3774, 0], ["O", "8l", 0.2499, 0.5435, 0], ["O", "16m", 0.0836, 0.0625, 0.1511], ["O", "16m", 0.1028, 0.2524, 0.1413], ["O", "16m", 0.189, 0.1737, 0.3584]], "relaxed_in": "r²SCAN", "starting_structure": "a calculated one from the Materials Project"}, "values": {"formation_energy_with_its_atom_put_in_its_element_eV": 10.51, "the_same_with_no_atom_moved_eV": 11.27, "element_as": "hcp Mg (space group P6_3/mmc)", "change_of_net_moment_muB": 2.0}, "ground_state": {"method": "r²SCAN", "program": "dft", "energy_above_hull_meV_per_atom": 0, "magnetic_order": "none"}, "notes_on_the_results": {"notes": ["Relaxing moves the nearest atoms: 6 O by 0.17 Å outwards on average.", "The crystal's gap in r²SCAN is 5.62 eV, and the vacancy leaves 2.0 empty states about 0.2 eV above the valence band.", "Many real oxides, nitrides and halides trap a hole on one or two anions beside a cation's vacancy, and a functional without exact exchange tends to spread it. So such a vacancy's empty levels may lie much deeper in the gap, and nothing here shows that it is a shallow acceptor.", "A learned potential (PET-OMat) gave DFT its first guess, and found no other low minimum by pushing the atoms around this vacancy. Four further starting structures for DFT had a new bond between two of the vacancy's anions. Those gave no clearly lower form.", "The remaining notes are on the crystal's structure and ground state.", "Learned potentials relaxed some other structures of this formula and put them higher, and DFT didn't calculate them, so one may still be lower."]}, "run_times": {"this_property": ["The learned potential PET-OMat, relaxations of a supercell with a vacancy (115 atoms, 1 defect position): 3.4 min on 16 vCPUs (AMD EPYC).", "r²SCAN relaxation in a fixed cell, 11 runs (4 k-points): from 22 s (115 atoms, 6 steps) to 97 s (115 atoms, spin-polarised, 5 steps) on 16 vCPUs, summing to 12 min.", "r²SCAN single point, 23 runs: from 13 s (58 atoms, 24 k-points) to 2.5 min (115 atoms, 12 k-points, spin-polarised) on 16 vCPUs (Intel Xeon), summing to 24 min.", "r²SCAN single point (58 atoms, 8 k-points): 43 s on 4 vCPUs (Intel Xeon).", "Together these used 11 vCPU-hours.", "Its runs, timed or not, include those on the perfect crystal, but not any shared ones behind its element's energy."]}}